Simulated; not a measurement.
{"formula": "SrCa5Au6", "space_group": "Cmmm", "property": "electric field gradients and quadrupole couplings", "method": {"name": "r²SCAN", "program": "dft", "known_error": "These runs use's own PAW data, which differ from the ground state's."}, "notes": ["The gradients are for atoms at rest. Vzz is the tensor's principal value of largest size. A coupling is the size of eQVzz/h, for the isotope's tabulated quadrupole moment Q (Stone, IAEA, INDC(NDS)-0833, 2021). A site's number counts its element's sites in the structure's order.", "Spin–orbit coupling is left out, which can move the gradients at and beside Au. In our tests it moved some heavy elements' by next to nothing, and Bi's in Bi₂Se₃ by over half."], "caution": "Some of these results are doubtful; see the notes after them.", "structure": {"cell": {"a": 5.155, "b": 15.463, "c": 7.265}, "sites": [["Sr", "2a", 0, 0, 0], ["Ca", "2d", 0, 0, 0.5], ["Ca", "4i", 0, 0.3322, 0], ["Ca", "4j", 0, 0.3334, 0.5], ["Au", "4l", 0, 0.5, 0.2648], ["Au", "8n", 0, 0.1711, 0.2559]], "relaxed_in": "r²SCAN", "starting_structure": "a calculated one from the Alexandria database"}, "values": {"sites": {"Sr": {"Vzz_1e21_V_per_m2": null}, "Ca1": {"Vzz_1e21_V_per_m2": 1.02, "asymmetry": 0.41, "isotope": "43Ca", "quadrupole_coupling_size_MHz": 1.01, "highest_NQR_line_MHz": 0.212}, "Ca2": {"Vzz_1e21_V_per_m2": -0.49, "asymmetry": 0.05, "isotope": "43Ca", "quadrupole_coupling_size_MHz": 0.484, "highest_NQR_line_MHz": 0.104}, "Ca3": {"Vzz_1e21_V_per_m2": null}, "Au1": {"Vzz_1e21_V_per_m2": 5.01, "asymmetry": 0.46, "Vzz_axis": "along a", "isotope": "197Au", "quadrupole_coupling_size_MHz": 66.3, "highest_NQR_line_MHz": 34.3}, "Au2": {"Vzz_1e21_V_per_m2": 4.71, "asymmetry": 0.21, "Vzz_axis": "along its bonds to Ca and Sr", "isotope": "197Au", "quadrupole_coupling_size_MHz": 62.3, "highest_NQR_line_MHz": 31.4}}}, "ground_state": {"method": "r²SCAN", "program": "dft", "energy_above_hull_meV_per_atom": 49, "magnetic_order": "none"}, "notes_on_the_results": {"notes": ["In 10²¹ V/m², Vzz comes out as +0.11 (asymmetry 0.39) at Sr and −0.16 (asymmetry 0.62) at Ca3. That isn't given as a value, since it changes much with the k-points.", "At Au1, a coarser mesh of k-points changes the gradient by 12%.", "At Au2, a coarser mesh of k-points changes the gradient by 18%.", "By Löwdin's projections in the DFT code, Au1's d orbitals hold 9.71 electrons, and dxy + dx²−y² − (dxz + dyz)/2 − dz² is 0.00, with z along the axis of Vzz; Au2's d orbitals hold 9.71 electrons, and dxy + dx²−y² − (dxz + dyz)/2 − dz² is 0.00, with z along the axis of Vzz. These counts move charge from anions to cations, so they compare only between sites with like neighbours, and to about 0.03 electron. A positive imbalance makes Vzz more positive, but uneven p orbitals, which aren't counted, often outweigh it.", "The gradient at Au1 and Au2 is less sure than the known error says. Those of linear gold(I) were 11 to 38% too small, and those of square-planar gold(III) up to 1.9 mm/s off, most of all where the measured one is near zero.", "At Ca1 and Ca2, a coarser mesh of k-points may change the gradient by up to a quarter, or by 0.04 × 10²¹ V/m² where it is small."]}, "run_times": {"this_property": ["r²SCAN single point with electric field gradients (12 atoms, 648 k-points): 77 s on 4 vCPUs (Intel Xeon).", "r²SCAN single point with electric field gradients on a coarser k-mesh as a check (12 atoms, 320 k-points): 65 s on 4 vCPUs (Intel Xeon).", "r²SCAN single point (12 atoms, 320 k-points): 19 s on 16 vCPUs (AMD EPYC).", "Together these used 15 vCPU-minutes."]}}